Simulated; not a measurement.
{"series": "Guests making the same hops into vacancies of amorphous NbN, in which only the guest changes", "guest": "Li", "host": "amorphous NbN", "what": "One Li atom on a site of Nb, hopping into a vacancy of that site's element beside it. A real glass needn't diffuse by vacancies, which can close up, above all when it's warm.", "method": "Plane-wave PAW DFT in our DFT code, in neutral cells at the host's own lattice, with a Gaussian smearing of 0.1 eV and no vibrational terms. r²SCAN relaxed the atoms to about 0.025 eV/Å, and ran climbing-image elastic bands to 0.06, at the one k-point (¼, ¼, ¼) and without the program's default test that a top has only one unstable direction. Its energies are single points with a search for lower electronic states, on a shifted 2×2×2 mesh, with a smooth cutoff centred on 510 eV, and are extrapolated to no smearing. PBEsol and RPBE have the same structures, scaled to the host's volume in that functional, with no relaxation or search of their own, so a very low barrier can come out negative. They start from r²SCAN's state, or for a foreign guest from V to Ni afresh, with a moment on it.", "search": "The learned potential PET-MAD-S 1.6 tried 24 random vacancies, each with up to three of its nearest like atoms. 23 stayed open at both ends of a hop with a barrier, and each took its easiest such hop. r²SCAN ran 12 of them for the host's own atom, and these are among those that it confirmed. So they aren't a fair sample of all its sites, and probably favour that atom over a guest. A guest starts from that atom's band. The potential also relaxed three bowed paths for it, and r²SCAN ran the lowest that went another way, if that was about as low. Other neighbours' hops, and the vacancy's way back round the guest, weren't tried.", "definitions": "The substitution energy is that of exchanging a host atom for the guest, with both elements as reservoirs. It and the binding count from any lower state to which the host relaxed once its atom was put back (host_settled_by_eV). A vacancy's formation energy is against its own element too. The binding is positive where the guest makes the vacancy cheaper to form. The barrier is the path's top over its start. The activation over the host's own atom is the guest's barrier, less that atom's on the same hop and less the binding. An element's reference is its crystal, relaxed in each functional: body-centred cubic Li; body-centred cubic Nb. A rate is (kT/h) exp(−barrier/kT), with that prefactor assumed, for a guest that is already at the start. It ignores the hop back, and so is no rate of diffusion. Neighbours lie within 0.45 Å of the sum of the two covalent radii. Charges and volumes are Bader's, and are null where the program warned of unstable basins at or beside the guest, and for Be, whose charges proved erratic. Moments are Hirshfeld's, and in a host that is otherwise no magnet a small one on the cell alone may be an artefact. atoms_near lists those within 3.6 Å of the guest, by their x, y and z from it in Å. band is at the one k-point, and gives each image's distance of the guest from its start in Å, and its energy in eV. Of the other bands, an unfinished one was usually stopped as too high, so its top is no saddle, and one to no well ends under 0.05 eV below its top. band's_warnings are the program's own codes. estimated_change_at_a_relaxed_volume_eV comes from the pressures and the bulk modulus, and isn't included in any value.", "lab_check": "This sort of host hasn't been checked. In metallic glasses, changes between guests in the main method's mean activation over the host's own atom missed those in measured activation energies of diffusion by 105% of their size.", "known_errors": "Sites differ, and one guest's barriers in one host scatter by a median 60% of their mean. A missed path leaves a barrier too high. Twice as many bowed paths from another seed moved 48 barriers by a mean of 0.000 eV (0.0% of their mean size). Going from the one k-point to the mesh moved 1309 barriers of voids and vacancies by a mean of 0.05 eV (5% of their mean size), and a 3×3×3 mesh then moved 16 voids' barriers by a mean of 0.02 eV (1% of their mean size). VASP's r²SCAN, on the same structures, differed from 23 barriers by a mean of 0.005 eV (0.5% of their mean size). The test of a top's order left 13 voids' barriers unchanged, 12 of them in metallic glasses. Three more, in trial cells of nitrides, gave no comparison, as the repeat found a lower start. No larger cell was tried.", "the_host": {"cells": "3 periodic cells with no surface, chosen from four or five for a low energy and no strong Bragg peak, though so small a cell can be partly ordered or demixed. Learned potentials quenched them from the melt (NEP89, under 1 GPa, at about 100 K/ps; PET-MAD-S 1.6 at about 200 K/ps), with springs to keep hot anions from pairing. The learned PET-MAD-S 1.6 annealed each briefly and kept whichever of 500 or more local disturbances, swaps of unlike atoms among them, lowered it, and r²SCAN relaxed it to about zero stress. Such a glass can still settle further, and a deposited film can be more porous, less pure or crystalline.", "atoms_in_a_cell": {"N": 56, "Nb": 56}, "in_r²SCAN_without_spin": {"density_g_cm3": 7.47, "one_cell's_rough_bulk_modulus_GPa": 240, "states_at_the_Fermi_level_per_eV_and_atom": 0.36, "mean_Bader_charges_e": {"N": -1.64, "Nb": 1.64}}}, "over_the_hops": {"on_Nb_sites": {"substitution_energy_eV": {"count": 4, "mean": {"r²SCAN": 0.3, "PBEsol": 0.56, "RPBE": 0.15}, "r²SCAN's_range": [-0.08, 0.99], "r²SCAN's_standard_error": 0.24, "methods'_agreement_beyond_0.05_eV": {"on_each_member's_sign": {"agree": 2, "disagree": 2}, "on_each_pair's_order": {"agree": 5, "disagree": 0, "too_close_to_tell": 1}}}, "binding_to_the_vacancy_eV": {"count": 2, "mean": {"r²SCAN": 0.02, "PBEsol": -0.02, "RPBE": 0.02}, "r²SCAN's_range": [-0.26, 0.3], "r²SCAN's_standard_error": 0.28, "methods'_agreement_beyond_0.05_eV": {"on_each_member's_sign": {"agree": 2, "disagree": 0}, "on_each_pair's_order": {"agree": 1, "disagree": 0}}}, "barrier_eV": {"count": 2, "mean": {"r²SCAN": 0.39, "PBEsol": 0.41, "RPBE": 0.39}, "r²SCAN's_range": [0.26, 0.52], "r²SCAN's_standard_error": 0.13, "methods'_agreement_beyond_0.05_eV": {"on_each_member's_sign": {"agree": 2, "disagree": 0}, "on_each_pair's_order": {"agree": 1, "disagree": 0}}}, "activation_over_the_host's_own_atom_eV": {"count": 2, "mean": {"r²SCAN": -1.85, "PBEsol": -1.91, "RPBE": -1.81}, "r²SCAN's_range": [-2.04, -1.65], "r²SCAN's_standard_error": 0.19, "methods'_agreement_beyond_0.05_eV": {"on_each_member's_sign": {"agree": 2, "disagree": 0}, "on_each_pair's_order": {"agree": 1, "disagree": 0}}}}}, "hops": [{"hop": 1, "cell": 1, "between_sites_of": "Nb", "barrier_eV": {"r²SCAN": 0.26, "PBEsol": 0.34, "RPBE": 0.3}, "end_over_start_eV": {"r²SCAN": -0.13, "PBEsol": -0.01, "RPBE": -0.08}, "substitution_energy_eV": {"r²SCAN": 0.99, "PBEsol": 1.11, "RPBE": 0.76}, "binding_to_the_vacancy_eV": {"r²SCAN": 0.3, "PBEsol": 0.26, "RPBE": 0.22}, "activation_over_the_host's_own_atom_eV": {"r²SCAN": -2.04, "PBEsol": -2.01, "RPBE": -2.0}, "barrier_of_the_host's_own_atom_eV": {"r²SCAN": 2.01, "PBEsol": 2.09, "RPBE": 2.08}, "vacancy's_formation_energy_with_no_guest_eV": {"r²SCAN": 2.14, "PBEsol": 2.45, "RPBE": 1.7}, "log10_of_the_hop's_rate_per_s": {"100 °C": {"r²SCAN": 9.3, "PBEsol": 8.3, "RPBE": 8.8, "spread": 1.0}, "400 °C": {"r²SCAN": 11.2, "PBEsol": 10.6, "RPBE": 10.9, "spread": 0.6}}, "in_r²SCAN": {"with_no_vacancy": {"distance_from_the_site_Å": 0.1, "neighbours": {"N": {"count": 5, "shortest_Å": 2.11, "mean_Å": 2.24}, "Nb": {"count": 10, "shortest_Å": 2.83, "mean_Å": 3.04}}, "charge_e": 0.88, "volume_Å³": 3.0, "moment_μB": 0.0}, "at_the_start": {"neighbours": {"N": {"count": 4, "shortest_Å": 2.01, "mean_Å": 2.2}, "Nb": {"count": 8, "shortest_Å": 2.98, "mean_Å": 3.11}}, "charge_e": 0.89, "volume_Å³": 3.3, "moment_μB": 0.0, "atoms_near": "N 0.88 0.96 1.53; N 0.55 -1.97 -0.80; N -0.66 2.07 -0.76; N -1.06 -1.02 1.77; N -1.04 -0.30 -2.31; Nb -0.71 0.85 2.76; Nb -0.45 -2.81 0.95; Nb 0.76 2.86 0.65; Nb 0.99 -0.99 -2.83; Nb -2.41 1.98 0.54; Nb 0.75 1.92 -2.42; Nb -1.51 -2.26 -1.67; Nb -2.96 -0.86 0.84; N 2.45 0.38 -2.28; Nb 2.37 -2.45 0.01; N 2.28 2.52 -0.72; N -3.42 0.44 -0.79; Nb -2.19 1.64 -2.29"}, "at_the_top": {"neighbours": {"N": {"count": 2, "shortest_Å": 1.94, "mean_Å": 2.07}, "Nb": {"count": 4, "shortest_Å": 2.93, "mean_Å": 2.94}}, "charge_e": 0.9, "volume_Å³": 3.5, "moment_μB": 0.0, "atoms_near": "N -0.17 0.87 1.72; N -0.48 -2.05 -0.61; N 1.33 0.28 -2.05; N -1.75 2.02 -0.59; N 1.18 2.42 -0.53; Nb -0.33 2.78 0.85; Nb 1.31 -2.61 0.22; Nb -0.09 -1.07 -2.73; N 2.71 -1.14 0.10; Nb -0.36 1.86 -2.27; N -2.11 -0.38 -2.19; N -2.18 -1.11 1.99; Nb -1.53 -2.87 1.14; Nb -1.76 0.75 2.92; N 2.88 1.06 1.67; Nb 1.27 1.50 3.01"}, "moving_most_across_the_top": "the guest", "at_the_end": {"neighbours": {"N": {"count": 5, "shortest_Å": 2.06, "mean_Å": 2.15}, "Nb": {"count": 8, "shortest_Å": 2.93, "mean_Å": 3.06}}, "charge_e": 0.89, "volume_Å³": 3.1, "moment_μB": 0.0}, "jump_Å": 2.4, "neighbours_left_behind": 9, "other_atoms_that_moved_over_1_Å": [], "band": [[0.0, 0.0], [0.2, 0.04], [0.5, 0.14], [0.8, 0.26], [1.1, 0.29], [1.4, 0.27], [1.6, 0.19], [1.8, 0.1], [2.1, -0.02], [2.3, -0.09], [2.4, -0.11]], "moved_with_spin": false, "rise_in_the_cell's_pressure_from_start_to_top_GPa": -0.04, "estimated_change_at_a_relaxed_volume_eV": {"barrier": 0.0}}}, {"hop": 2, "cell": 1, "between_sites_of": "Nb", "no_barrier": "From both sites the guest relaxed to within 1 Å of one place, so it makes no hop between them.", "no_binding": "The guest's places with and without the vacancy are 2.6 Å apart, so the difference between two sites would count as binding.", "doubts": ["At the start, the guest lies over 1 Å from its place in the hop of the host's own atom."], "substitution_energy_eV": {"r²SCAN": -0.08, "PBEsol": 0.25, "RPBE": -0.13}, "barrier_of_the_host's_own_atom_eV": {"r²SCAN": 0.76, "PBEsol": 0.9, "RPBE": 0.91}, "vacancy's_formation_energy_with_no_guest_eV": {"r²SCAN": 1.62, "PBEsol": 2.1, "RPBE": 1.29}, "in_r²SCAN": {"with_no_vacancy": {"distance_from_the_site_Å": 0.1, "neighbours": {"N": {"count": 4, "shortest_Å": 2.04, "mean_Å": 2.17}, "Nb": {"count": 10, "shortest_Å": 2.83, "mean_Å": 3.02}}, "charge_e": 0.87, "volume_Å³": 3.0, "moment_μB": 0.0}, "at_the_start": {"neighbours": {"N": {"count": 5, "shortest_Å": 2.04, "mean_Å": 2.23}, "Nb": {"count": 9, "shortest_Å": 2.8, "mean_Å": 3.05}}, "charge_e": 0.89, "volume_Å³": 3.0, "moment_μB": 0.0, "atoms_near": "N 0.96 -1.46 -1.06; N 0.54 1.32 1.56; N -1.83 -1.21 0.20; N 0.90 1.47 -1.64; N 0.35 -1.64 1.73; N -1.80 1.69 -0.01; Nb -0.42 -2.77 0.14; Nb -1.49 1.46 1.97; N -1.69 -0.17 -2.35; Nb 2.38 -0.05 -1.76; Nb 1.59 2.51 0.00; Nb 0.82 -0.21 3.02; N 3.03 0.88 0.05; Nb -0.05 -1.35 -2.86; Nb -3.06 0.05 -0.81; Nb -1.05 2.40 -1.80; Nb -1.75 -1.38 2.28"}}}, {"hop": 3, "cell": 2, "between_sites_of": "Nb", "doubts": ["Some of these results are doubtful; see the notes after them."], "barrier_eV": {"r²SCAN": 0.52, "PBEsol": 0.47, "RPBE": 0.47}, "end_over_start_eV": {"r²SCAN": 0.49, "PBEsol": 0.48, "RPBE": 0.46}, "substitution_energy_eV": {"r²SCAN": 0.06, "PBEsol": 0.31, "RPBE": -0.13}, "binding_to_the_vacancy_eV": {"r²SCAN": -0.26, "PBEsol": -0.31, "RPBE": -0.18}, "activation_over_the_host's_own_atom_eV": {"r²SCAN": -1.65, "PBEsol": -1.8, "RPBE": -1.62}, "barrier_of_the_host's_own_atom_eV": {"r²SCAN": 2.43, "PBEsol": 2.58, "RPBE": 2.27}, "vacancy's_formation_energy_with_no_guest_eV": {"r²SCAN": 0.37, "PBEsol": 0.47, "RPBE": -0.12}, "log10_of_the_hop's_rate_per_s": {"100 °C": {"r²SCAN": 5.9, "PBEsol": 6.5, "RPBE": 6.6, "spread": 0.7}, "400 °C": {"r²SCAN": 9.3, "PBEsol": 9.6, "RPBE": 9.6, "spread": 0.3}}, "in_r²SCAN": {"with_no_vacancy": {"distance_from_the_site_Å": 0.5, "neighbours": {"N": {"count": 4, "shortest_Å": 2.11, "mean_Å": 2.16}, "Nb": {"count": 9, "shortest_Å": 2.84, "mean_Å": 3.11}}, "charge_e": 0.89, "volume_Å³": 3.1, "moment_μB": 0.0}, "at_the_start": {"neighbours": {"N": {"count": 5, "shortest_Å": 2.21, "mean_Å": 2.25}, "Nb": {"count": 6, "shortest_Å": 3.03, "mean_Å": 3.12}}, "charge_e": 0.9, "volume_Å³": 3.3, "moment_μB": 0.0, "atoms_near": "N 1.46 1.26 -1.08; N 0.74 -2.07 -0.37; N -1.51 1.19 1.18; N -1.84 -0.86 -1.01; N 1.40 0.22 1.78; N -1.15 -1.79 1.86; Nb 2.33 1.81 0.68; Nb -0.73 -2.42 -1.68; Nb -2.95 0.77 -0.14; Nb 2.38 -1.60 1.11; Nb 0.01 1.67 2.65; Nb 3.08 -0.09 -1.36; Nb 0.42 -1.18 3.13; Nb 0.77 1.17 -3.16; Nb -2.01 0.23 -2.82; Nb -2.76 -2.19 0.45"}, "at_the_top": {"neighbours": {"N": {"count": 2, "shortest_Å": 1.98, "mean_Å": 2.0}, "Nb": {"count": 5, "shortest_Å": 2.86, "mean_Å": 3.02}}, "charge_e": 0.89, "volume_Å³": 3.6, "moment_μB": 0.0, "atoms_near": "N 1.85 -0.22 -0.66; N -1.22 -0.32 1.59; N -1.96 0.48 -1.40; Nb -2.73 -0.78 0.27; N -1.59 -2.41 -0.60; Nb 2.73 0.28 1.14; Nb 1.14 -0.36 -2.76; N 1.47 1.73 2.03; N 0.91 1.79 -2.35; Nb 0.37 0.14 3.08; N 1.80 -1.30 2.23; N -1.39 2.67 1.01; Nb -1.64 -1.30 -2.39; Nb -2.67 2.07 -0.44"}, "moving_most_across_the_top": "the guest", "at_the_end": {"neighbours": {"N": {"count": 2, "shortest_Å": 2.09, "mean_Å": 2.14}, "Nb": {"count": 5, "shortest_Å": 2.96, "mean_Å": 3.07}}, "charge_e": 0.9, "volume_Å³": 3.6, "moment_μB": 0.0}, "jump_Å": 2.24, "neighbours_left_behind": 6, "other_atoms_that_moved_over_1_Å": [], "band": [[0.0, 0.0], [0.2, 0.04], [0.5, 0.16], [0.8, 0.31], [1.1, 0.43], [1.4, 0.5], [1.6, 0.52], [2.0, 0.51], [2.2, 0.49]], "moved_with_spin": false, "rise_in_the_cell's_pressure_from_start_to_top_GPa": 0.09, "estimated_change_at_a_relaxed_volume_eV": {"barrier": 0.0}}, "notes_on_the_results": {"doubts": ["The end lies under 0.05 eV below the top, on the band or in the single points, so the guest may fall straight back."]}}, {"hop": 4, "cell": 3, "between_sites_of": "Nb", "no_barrier": "From both sites the guest relaxed to within 1 Å of one place, so it makes no hop between them.", "no_binding": "The guest's places with and without the vacancy are 1.9 Å apart, so the difference between two sites would count as binding.", "doubts": ["At the start, the guest lies over 1 Å from its place in the hop of the host's own atom."], "substitution_energy_eV": {"r²SCAN": 0.23, "PBEsol": 0.56, "RPBE": 0.09}, "barrier_of_the_host's_own_atom_eV": {"r²SCAN": 0.47, "PBEsol": 0.57, "RPBE": 0.51}, "vacancy's_formation_energy_with_no_guest_eV": {"r²SCAN": 1.53, "PBEsol": 1.88, "RPBE": 1.11}, "in_r²SCAN": {"with_no_vacancy": {"distance_from_the_site_Å": 0.1, "neighbours": {"N": {"count": 5, "shortest_Å": 2.04, "mean_Å": 2.16}, "Nb": {"count": 8, "shortest_Å": 2.67, "mean_Å": 2.98}}, "charge_e": 0.87, "volume_Å³": 2.9, "moment_μB": 0.0}, "at_the_start": {"neighbours": {"N": {"count": 3, "shortest_Å": 1.89, "mean_Å": 2.0}, "Nb": {"count": 6, "shortest_Å": 2.74, "mean_Å": 3.17}}, "charge_e": 0.88, "volume_Å³": 3.3, "moment_μB": 0.0, "atoms_near": "N -0.55 -0.18 -1.80; N 0.03 -1.55 1.32; N 0.74 1.83 0.66; Nb -0.35 -0.23 2.71; N -1.71 1.06 1.90; Nb -0.32 3.11 -0.55; Nb 2.67 1.72 0.43; Nb 0.62 1.46 -2.81; Nb -1.50 -1.78 -2.39; Nb -2.43 1.03 -2.05; N 2.77 -1.88 -0.20; N -3.39 0.90 -0.23; Nb 1.55 -2.31 -2.15; Nb 1.78 -2.65 1.60"}}}], "run_times": ["r²SCAN relaxations and elastic bands in our DFT code, for a hop into a vacancy, 3 runs (111 atoms): 34 to 56 s each on one H200.", "searches for lower electronic states, and single points in r²SCAN, PBEsol and RPBE, in our DFT code, 7 runs (111 to 112 atoms): 28 to 86 s each on one H200.", "a search for paths on the learned potential PET-MAD-S 1.6, 4 runs (111 atoms): 424 to 771 s each on 4 vCPUs (AMD EPYC).", "r²SCAN relaxations and elastic bands in our DFT code, for a hop into a vacancy, 5 runs (111 atoms): 18 to 35 s each on one H100.", "searches for lower electronic states, and single points in r²SCAN, PBEsol and RPBE, in our DFT code, 8 runs (111 to 112 atoms): 29 to 82 s each on one H100.", "r²SCAN relaxations in our DFT code, of a guest on the host's site, 4 runs (112 atoms): 101 to 251 s each on 8 vCPUs (AMD EPYC).", "r²SCAN relaxation of an element's crystal in our DFT code, 2 runs (1 atoms): 8 to 9 s each on 8 vCPUs (AMD EPYC).", "PBEsol relaxation of an element's crystal in our DFT code, 2 runs (1 atoms): 7 s each on 8 vCPUs (AMD EPYC).", "RPBE relaxation of an element's crystal in our DFT code, 2 runs (1 atoms): 6 s each on 8 vCPUs (AMD EPYC)."]}